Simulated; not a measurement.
{"what": "The least recoil energy that knocks CuCl off a surface, as in sputtering and in the ion step of plasma atomic layer etching", "surface": "bare Cu(110), then modified (added Cl: 1 in the cell, or 1.4 per nm²)", "kick": "It's given to the group CuCl, led by its Cu, with ligands that it shared with its neighbours, along the outward normal. All its atoms get the same velocity, whereas a real collision usually hits one. Of a recoil of the Cu alone, only 64% would be the motion of the group as a whole, so its threshold could be quite different.", "series": "Other records change the material, its ending, the modifier, its coverage, the kicked atoms or the angle.", "method": "Born–Oppenheimer molecular dynamics in plane-wave PAW DFT, with r²SCAN in VASP, a cutoff of 400 eV and no dipole correction. It has a shifted 2×2 mesh, Gaussian smearing of 0.2 eV, whose free energy it follows, and the PAW files Cl and Cu.", "search": "The kicked atoms are given one common velocity, and the rest start still, at 0 K. Velocity Verlet moves them on VASP's forces, with no thermostat and a time step that keeps each move under about 0.1 Å. As bonds stretch, the electrons are solved again from spin-polarised starts, and a lower state is taken. A trial near the threshold then goes back to about where that state became the lower. The energy that it still gains is added to the outward motion of the kicked atoms and their ligands. A trial ends once the leading atom has turned back, or has come clear, with whatever it carries, by 2.5 Å more than the covalent radii's sum and at least 4 Å, or by 0.8 Å less once it's over the whole slab and pulled by under 0.2 eV/Å. One that does neither in 1.6 ps or 700 steps, or that nears the slab's next image, counts as not leaving. One that is clear counts as leaving if it has energy to spare. That is its kinetic energy along the normal, less the binding that remains and the numerical drift of the total energy, of which a hot molecule, or one with atoms that weren't kicked, is charged only its rise's share. The binding comes from the slab and the fragment calculated apart, each neutral and as it stands. Kicks are tried until one that takes it off and one that doesn't lie within 6%. That assumes that a stronger kick never does less, which can fail where the atom runs into others or can take them with it. Where that seemed likely, a weaker kick was tried too.", "limits": "This is one site and one direction, and counts only the first flight. What leaves is taken to be neutral, and the electrons stay in their lowest state that was found. Their total spin is free to change, which a real flight may be too quick for, and would then cost more. There are no vibrations, which would spread the threshold, and no spin–orbit coupling, which would lower it for a heavy open-shell atom. It isn't the ion energy at which sputtering begins, since an ion passes on only part of its energy, and that has to be turned outwards.", "check_against_measurements": "Three thresholds in r²SCAN were checked against electron-beam damage. A threshold's largest part is the energy to free an atom, which was checked by 24 elements' cohesive energies, without zero-point or spin–orbit terms. In r²SCAN those are a mean of 0.36 eV (6%) off, and the differences between elements 0.51 eV (25%), of which 94% have the right sign. The three thresholds meet the marks that were set beforehand, but those differences miss theirs, of 20%, so a comparison between elemental solids is rough. Cu's own cohesive energy is 3.86 eV, 10.7% over the measured one (Kittel, 2005). Its bonds to other elements weren't checked.", "slab": "Cu₆₄Cl, over 72 Å². The slab was cut from the bulk crystal, with 8 atomic layers. The lowest 3 are held at the bulk's places. The modified layer is the lowest, in r²SCAN+rVV10 in our DFT code, of those that learned potentials proposed after 5,987 trial structures. A plasma leaves a layer that is less ordered, and often thicker. Its lattice is r²SCAN+rVV10's, from our DFT code. Its free atoms were relaxed in r²SCAN in VASP, to a largest force of 0.03 eV/Å.", "threshold_in_r²SCAN": {"eV": 4.34, "between_eV": [4.22, 4.452], "found": "as the middle of those two kicks, to within 2.7%", "the_Cu_leaves_just_above_it_as": "CuCl", "ratio_to_the_frozen_removal_energy": 1.0}, "the_kicked_atoms": {"about": "In r²SCAN, before the kick. Bonds are judged by distance, up to 1.25 times the covalent radii's sum, but none is counted between a compound's cations, and only one for an H on a non-metal. Bader's charges scatter by about 0.1 e between like atoms.", "kicked_mass_Da": 99.0, "depth_of_the_Cu_under_the_highest_atom_Å": 1.83, "bonds_to_the_rest_Å": {"Cu–Cu": [2.49, 2.49, 2.5, 2.53, 2.55, 2.55, 2.59], "Cl–Cu": [2.24]}, "bonds_within_the_group_Å": {"Cu–Cl": [2.24]}, "Bader_charges_e": {"the_kicked_Cu": 0.2, "the_whole_group": -0.36, "mean_of_the_atoms_that_hold_it": {"Cu": 0.03}}}, "frozen_removal_energy": {"about": "The energy to take the kicked atoms far away with every atom frozen, theirs and the slab's, as single points on the r²SCAN structure. The slab and the free atoms are each neutral, and each the lowest that a few starting spins led to. The other methods start from r²SCAN's electronic states, and only rVV10 has long-range dispersion. Nothing relaxes, so it's more than a desorption energy.", "eV": {"r²SCAN": 4.36, "r²SCAN+rVV10": 4.71, "PBEsol": 4.48, "RPBE": 2.99}, "the_methods": "agree that it costs energy", "spread_eV": 1.72, "spread_%_of_r²SCAN's": 39.6, "moments_in_r²SCAN_μB": {"free CuCl": 0, "the slab that is left": 0.0}}, "trials_in_r²SCAN": [{"kick_eV": 4.22, "outcome": "the Cu turned back", "after_fs": 347, "steps_calculated": 83, "highest_rise_of_the_group's_centre_Å": 3.07, "drift_of_the_total_energy_%_of_the_kick": -2.0}, {"kick_eV": 4.452, "outcome": "CuCl leaves", "after_fs": 310, "steps_calculated": 75, "highest_rise_of_the_group's_centre_Å": 3.63, "binding_that_remains_eV": 0.15, "spare_eV": 0.01, "drift_of_the_total_energy_%_of_the_kick": -2.6}, {"kick_eV": 6.4, "outcome": "CuCl leaves", "after_fs": 150, "steps_calculated": 46, "highest_rise_of_the_group's_centre_Å": 3.83, "kinetic_energy_along_the_normal_eV": 2.04, "binding_that_remains_eV": 0.1, "spare_eV": 2.06, "drift_of_the_total_energy_%_of_the_kick": -2.0}], "tests_of_the_method": {"The frozen removal energy in r²SCAN on a Γ-centred 3×5 mesh": {"eV": 4.34, "difference_eV": -0.02, "difference_%": -0.3}}, "structure": {"about": "In Å, with atoms counted from 0.", "cell": [[10.07, 0.0, 0.0], [0.0, 7.121, 0.0], [0.0, 0.0, 24.6]], "symbols": ["Cu", "Cu", "Cu", "Cu", "Cu", "Cu", "Cu", "Cu", "Cu", "Cu", "Cu", "Cu", "Cu", "Cu", "Cu", "Cu", "Cu", "Cu", "Cu", "Cu", "Cu", "Cu", "Cu", "Cu", "Cu", "Cu", "Cu", "Cu", "Cu", "Cu", "Cu", "Cu", "Cu", "Cu", "Cu", "Cu", "Cu", "Cu", "Cu", "Cu", "Cu", "Cu", "Cu", "Cu", "Cu", "Cu", "Cu", "Cu", "Cu", "Cu", "Cu", "Cu", "Cu", "Cu", "Cu", "Cu", "Cu", "Cu", "Cu", "Cu", "Cu", "Cu", "Cu", "Cu", "Cl"], "positions": [[1.259, 1.78, 2.0], [1.259, 5.34, 2.0], [3.776, 1.78, 2.0], [3.776, 5.34, 2.0], [6.294, 1.78, 2.0], [6.294, 5.34, 2.0], [8.811, 1.78, 2.0], [8.811, 5.34, 2.0], [2.518, 3.56, 3.259], [2.518, 0.0, 3.259], [5.035, 3.56, 3.259], [5.035, 0.0, 3.259], [7.552, 3.56, 3.259], [7.552, 0.0, 3.259], [0.0, 3.56, 3.259], [0.0, 0.0, 3.259], [3.776, 5.34, 4.518], [3.776, 1.78, 4.518], [6.294, 5.34, 4.518], [6.294, 1.78, 4.518], [8.811, 5.34, 4.518], [8.811, 1.78, 4.518], [1.259, 5.34, 4.518], [1.259, 1.78, 4.518], [5.036, 0.0, 5.783], [5.029, 3.56, 5.798], [7.551, 0.0, 5.783], [7.558, 3.56, 5.799], [0.003, 0.0, 5.802], [0.003, 3.56, 5.806], [2.514, 0.0, 5.802], [2.514, 3.56, 5.806], [6.293, 1.778, 7.078], [6.293, 5.342, 7.078], [8.813, 1.781, 7.075], [8.813, 5.34, 7.075], [1.258, 1.787, 7.086], [1.258, 5.333, 7.086], [3.773, 1.781, 7.075], [3.773, 5.34, 7.075], [7.55, 3.56, 8.331], [7.554, 0.0, 8.326], [-0.006, 3.56, 8.381], [-0.006, 0.0, 8.338], [2.522, 3.56, 8.381], [2.521, 0.0, 8.338], [5.036, 3.56, 8.331], [5.031, 0.0, 8.326], [8.809, 5.334, 9.659], [8.809, 1.787, 9.659], [1.258, 5.344, 9.634], [1.258, 1.777, 9.634], [3.777, 5.334, 9.659], [3.777, 1.786, 9.659], [6.293, 5.35, 9.652], [6.293, 1.771, 9.652], [-0.002, 0.0, 10.796], [-0.038, 3.56, 10.911], [2.519, 0.0, 10.796], [2.553, 3.56, 10.912], [5.032, 0.0, 10.799], [5.053, 3.56, 10.795], [7.554, 0.0, 10.798], [7.531, 3.56, 10.795], [1.257, 3.558, 12.739]], "held_atoms": [0, 1, 2, 3, 4, 5, 6, 7, 8, 9, 10, 11, 12, 13, 14, 15, 16, 17, 18, 19, 20, 21, 22, 23], "kicked_atoms": [57, 64], "direction_of_the_kick": [0, 0, 1], "moves_of_over_0.2_Å_by_the_end_of_the_trial_at_4.452_eV": {"Cu 57": [0.31, 0.0, 3.59], "Cu 60": [-0.01, 0.0, 0.26], "Cl 64": [-0.53, 0.0, 3.69]}}, "run_times": ["r²SCAN relaxation in VASP (65 atoms): 1,791 s on 32 vCPUs (AMD EPYC).", "single point in VASP (r²SCAN), 6 runs (63 to 65 atoms): 228 to 1,157 s each on 32 vCPUs (AMD EPYC).", "single points of a free atom or molecule in VASP, in several spin states (r²SCAN), 3 runs (2 atoms): 91 to 147 s each on 16 vCPUs (AMD EPYC, Intel Xeon).", "a leg of a r²SCAN trajectory in VASP, 6 runs (65 atoms): 1,134 to 4,638 s each on 32 vCPUs (AMD EPYC, Intel Xeon).", "single points in VASP (r²SCAN, r²SCAN+rVV10, PBEsol, RPBE), 2 runs (63 to 65 atoms): 503 to 546 s each on 32 vCPUs (AMD EPYC, Intel Xeon).", "single points of a free atom or molecule in VASP, in several spin states (r²SCAN, r²SCAN+rVV10, PBEsol, RPBE) (2 atoms): 194 s on 16 vCPUs (AMD EPYC).", "r²SCAN single point in VASP, with Bader's charges by critic2 (65 atoms): 198 s on 32 vCPUs (Intel Xeon)."]}